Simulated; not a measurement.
{"property": "how strain changes a hop's barrier", "host": "bixbyite Y2O3", "formula": "Y2O3", "defect": "an interstitial S", "symbol": "S_i", "method": "Plane-wave PAW DFT, in a supercell of 160 sites with one k-point away from Γ, Gaussian smearing of 0.01 eV and no symmetry, at 0 K and without vibrations, dispersion or spin–orbit coupling. The starts are the lowest form and the highest saddle of the lowest path for long-range travel that a search with elastic bands had found in r²SCAN, without strain and with an older build. r²SCAN relaxed the atoms to 0.005 eV/Å without strain, and to 0.01 at each strain of the series. The saddle, to twice those forces, came from a minimum-mode search that tested its curvature and order once but not its ends, and was mostly followed by relaxations across that mode and our own Newton steps along it. HSE06 and PBEsol each moved the atoms again, without strain. Each method has its own lattice and elastic constants, and its cutoff's middle is 570 eV in r²SCAN, 510 eV in HSE06 and 510 eV in PBEsol. Each relaxed cell was searched for lower electronic states. A strained one starts from the unstrained structure and magnetic order, so another form may come lower under strain. Dipoles come from the stress less the perfect supercell's, averaged over the defect's own symmetry. Charged formation energies have Kumagai and Oba's correction, with r²SCAN's static permittivity and its slope in the strain. Their dipoles take the band edge's own slope, in place of the program's estimated offset. A barrier is a plain difference of energies.", "known_error": "This kind missed its check against measurements. The main methods missed five measured migration volumes, all small, by 93% of their mean size on average. Only one was in a host with a gap, germanium, where r²SCAN has the right sign but over twice the size. No saddle's anisotropy was checked. A migration volume can depend on the supercell's size, mostly in oxides and Ge. In r²SCAN a larger supercell changed 13 of 77 migration volumes by over 10% and 0.5 Å³, with a median of 19% among those. Ten of them were among the 32 in oxides, and two among the five in Ge.", "definitions": "Strain and stress are positive in tension. The conventional cell's a lies along x and its b in the plane of x and y, and tensors are listed as xx, yy, zz, yz, xz and xy. The elastic dipole is minus the formation energy's slope in the strain, with the atoms' chemical potentials fixed. The relaxation volume is that energy's slope in the pressure, where 1 Å³ is 6.24 meV/GPa. It's the crystal's change of volume at a fixed number of sites. An atom's listed neighbours are only its nearest, and may leave out bonds that are over about a tenth longer. A charged defect's values depend on where its electrons go, and have the Fermi level tied to the valence band's top unless they name the conduction band. Where a strain splits either edge, dipoles and slopes take its mean. The barrier is the saddle's energy over the lowest form's, which needn't lie beside it, and leaves out the defect's formation. The migration dipole is the saddle's less the mean over the lowest form's orientations, and a positive migration volume means that pressure raises the barrier. Under biaxial strain the crystal is a film on the named plane with a free face, and under uniaxial stress a bar along the named direction with free sides, both by linear elasticity. Slopes are for the printed orientation under each equivalent plane or direction. The series takes at each sign the one that lowers the energy most, as if the defect could turn, and does so for the form and the saddle separately, so it gives the easiest copy of this hop, which needn't be enough for long-range travel. The barrier's slopes hold only while a strain splits the lowest form's orientations by less than kT.", "notes": ["This charge needn't be the stable one at a given Fermi level."], "host_crystal": {"space_group": "Ia-3", "a_b_c_Å": {"r²SCAN": [10.609, 10.609, 10.609], "HSE06": [10.587, 10.587, 10.587], "PBEsol": [10.544, 10.544, 10.544]}, "volume_per_atom_Å3": {"r²SCAN": 14.93, "HSE06": 14.83, "PBEsol": 14.65}, "bulk_modulus_GPa": {"r²SCAN": 149, "HSE06": 149, "PBEsol": 149}, "elastic_constants_in_r²SCAN_GPa": {"C11": 223, "C12": 112, "C44": 75}, "band_gap_eV": {"r²SCAN": 4.67, "HSE06": 5.69, "PBEsol": 4.12}, "gap_under_pressure_meV_per_GPa": {"r²SCAN": 27.2, "HSE06": 28.9, "PBEsol": 25.6}}, "lowest_form": {"charge": 2, "net_spin_μB": 0, "structure_in_r²SCAN": {"point_group_within_0.1_Å": "1", "in_words": "One S lies between the sites, with 2 O at 1.61 to 1.64 Å. One O has 1 S at 1.61 Å and 2 Y at 2.30 to 2.31 Å, and lies 0.85 Å from a site of O, which in the perfect crystal has 4 neighbours at a mean 2.28 Å. The host's other largest moves are Y by 0.43 Å and Y by 0.38 Å.", "nearest_atoms_Å": ["O 0.69 -0.06 -0.42", "S -0.69 0.06 0.42", "O -1.61 -1.16 -0.20", "Y 2.17 -0.36 1.32", "Y -0.69 -0.32 -2.25", "Y -0.49 2.62 1.38"]}, "Bader_charges_and_volumes_in_r²SCAN": "S +0.96 e and 15.3 Å³; O -1.32 e and 13.0 Å³; the perfect host's O -1.47 e and 16.2 Å³; the perfect host's Y +2.21 e and 12.9 Å³", "elastic_dipole_eV": {"r²SCAN": [15.1, 11.0, 17.3, 2.1, 0.5, -4.6], "HSE06": [15.5, 11.2, 17.4, 2.2, 0.4, -4.6], "PBEsol": [15.1, 10.6, 16.2, 1.7, 0.7, -4.4]}, "relaxation_volume_Å3": {"r²SCAN": 15.6, "HSE06": 15.8, "PBEsol": 15.1}, "relaxation_volume_with_the_Fermi_level_at_the_conduction_band_Å3": {"r²SCAN": 24.3, "HSE06": 25.1, "PBEsol": 23.3}}, "saddle": {"charge": 2, "net_spin_μB": 0, "structure_in_r²SCAN": {"point_group_within_0.1_Å": "1", "in_words": "One S lies between the sites, with 2 O at 1.64 Å. The host's other largest moves are Y by 0.76 Å, O by 0.50 Å, O by 0.50 Å and Y by 0.34 Å.", "nearest_atoms_Å": ["S 0.00 0.00 0.00", "O -0.73 0.36 1.43", "O -0.22 -1.54 -0.50", "Y 1.57 1.95 0.47", "Y -2.33 -1.19 0.85"]}, "Bader_charges_and_volumes_in_r²SCAN": "S +0.95 e and 14.1 Å³", "elastic_dipole_eV": {"r²SCAN": [18.7, 9.8, 11.5, 1.6, -6.4, 7.4], "HSE06": [19.0, 10.3, 11.9, 1.4, -6.4, 7.9], "PBEsol": [17.7, 9.5, 11.5, 1.7, -6.1, 7.2]}, "relaxation_volume_Å3": {"r²SCAN": 14.3, "HSE06": 14.8, "PBEsol": 13.9}, "relaxation_volume_with_the_Fermi_level_at_the_conduction_band_Å3": {"r²SCAN": 23.0, "HSE06": 24.0, "PBEsol": 22.1}}, "hop": {"largest_moves_between_its_ends": "S by (-1.2, 0.0, -0.4) Å and Y by (-0.3, -0.6, 0.6) Å", "barrier_eV": {"r²SCAN": 1.27, "HSE06": 1.3, "PBEsol": 1.18}, "migration_dipole_eV": {"r²SCAN": [4.2, -4.7, -2.9, 1.6, -6.4, 7.4], "HSE06": [4.4, -4.4, -2.8, 1.4, -6.4, 7.9], "PBEsol": [3.7, -4.5, -2.5, 1.7, -6.1, 7.2]}, "migration_volume_Å3": {"r²SCAN": -1.2, "HSE06": -1.0, "PBEsol": -1.2}, "slopes_of_the_barrier": {"meV_per_%_of_biaxial_strain": {"(0 0 1)": {"r²SCAN": -24, "HSE06": -27, "PBEsol": -18}, "(0 1 0)": {"r²SCAN": -60, "HSE06": -59, "PBEsol": -58}, "(1 0 0)": {"r²SCAN": 119, "HSE06": 115, "PBEsol": 108}}, "meV_per_%_of_strain_under_uniaxial_stress": {"[1 1 0]": {"r²SCAN": -99, "HSE06": -106, "PBEsol": -94}, "[1 -1 0]": {"r²SCAN": 79, "HSE06": 84, "PBEsol": 79}, "[1 0 -1]": {"r²SCAN": -101, "HSE06": -100, "PBEsol": -96}, "[1 0 1]": {"r²SCAN": 52, "HSE06": 53, "PBEsol": 49}, "[0 1 -1]": {"r²SCAN": 66, "HSE06": 63, "PBEsol": 64}, "[0 1 1]": {"r²SCAN": 29, "HSE06": 29, "PBEsol": 23}}}, "classical_rates_with_an_assumed_prefactor_of_1e13_per_s": {"at_400_°C": {"log10_of_hops_per_s": {"r²SCAN": 3.5, "HSE06": 3.3, "PBEsol": 4.2}, "factor_at_1_GPa_of_pressure": {"r²SCAN": 1.1, "HSE06": 1.1, "PBEsol": 1.1}, "range_of_the_methods_in_decades": 0.9}}}, "agreement_of_the_methods": "Each of the defect's volumes and slopes has 3 methods. Of the 14 that aren't close to zero, they agree on every sign, and their range is a median 7% of the largest size.", "series_in_r²SCAN": {"hydrostatic_pressure": {"volume_change_%": [-1.5, 0.0, 1.5], "pressure_GPa": [2.31, 0.0, -2.16], "lowest_form": {"mean_distance_from_S_to_its_2_nearest_O_Å": [1.627, 1.628, 1.628]}, "saddle": {"mean_distance_from_S_to_its_2_nearest_O_Å": [1.637, 1.64, 1.642]}, "barrier_eV": [1.25, 1.27, 1.284]}, "biaxial_strain_on_(0 0 1)_unless_another_is_named": {"strain_%": [-2.0, -1.0, 0.0, 1.0, 2.0], "stress_GPa": [-4.7, -2.29, 0.0, 2.16, 4.2], "volume_change_per_unit_strain": 0.99, "lowest_form": {"plane": ["(0 0 1)", "(0 0 1)", null, "(0 1 0)", "(0 1 0)"], "mean_distance_from_S_to_its_2_nearest_O_Å": [1.621, 1.625, 1.628, 1.628, 1.629]}, "saddle": {"plane": ["(1 0 0)", "(1 0 0)", null, "(0 1 0)", "(0 1 0)"], "mean_distance_from_S_to_its_2_nearest_O_Å": [1.63, 1.636, 1.64, 1.641, 1.641]}, "barrier_eV": [1.134, 1.205, 1.27, 1.283, 1.301]}, "uniaxial_stress_along_[1 1 0]_unless_another_is_named": {"strain_%": [-1.0, 0.0, 1.0], "stress_GPa": [-1.81, 0.0, 1.76], "volume_change_per_unit_strain": 0.4, "lowest_form": {"direction": ["[1 1 0]", null, "[1 0 1]"], "mean_distance_from_S_to_its_2_nearest_O_Å": [1.627, 1.628, 1.629]}, "saddle": {"direction": ["[1 -1 0]", null, "[1 0 -1]"], "mean_distance_from_S_to_its_2_nearest_O_Å": [1.639, 1.64, 1.64]}, "barrier_eV": [1.267, 1.27, 1.207]}}, "run_times": ["r²SCAN relaxation and search for lower states of the perfect supercell, in the DFT code (160 atoms): 117 s on 16 vCPUs (AMD EPYC).", "r²SCAN relaxation and search for lower states, in the DFT code (161 atoms): 286 s on 16 vCPUs (Intel Xeon 6975P-C).", "r²SCAN relaxations and searches for lower states under strain of the perfect supercell, in the DFT code, 8 runs (160 atoms): 205 to 550 s each on 16 vCPUs (AMD EPYC).", "r²SCAN relaxations and searches for lower states under strain, in the DFT code (161 atoms): 2,271 s on 16 vCPUs (AMD EPYC 9755).", "r²SCAN saddle search and search for lower states, in the DFT code (161 atoms): 1,256 s on 16 vCPUs (Intel Xeon 6975P-C).", "r²SCAN saddle searches and searches for lower states under strain, in the DFT code (161 atoms): 3,690 s on 16 vCPUs (Intel Xeon 6975P-C).", "HSE06 relaxation and search for lower states of the perfect supercell, in the DFT code (160 atoms): 39 s on one H200.", "HSE06 relaxation and search for lower states, in the DFT code (161 atoms): 42 s on one H100.", "HSE06 saddle search and search for lower states, in the DFT code (161 atoms): 45 s on one H100.", "PBEsol relaxation and search for lower states of the perfect supercell, in the DFT code (160 atoms): 136 s on 8 vCPUs (AMD EPYC).", "PBEsol relaxation and search for lower states, in the DFT code (161 atoms): 258 s on 8 vCPUs (AMD EPYC 9755).", "PBEsol saddle search and search for lower states, in the DFT code (161 atoms): 223 s on 8 vCPUs (AMD EPYC 9755)."]}